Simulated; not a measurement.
{"material": "amorphous Al₇₂Si₁₈Ca₁₀ oxide", "nominal_atomic_percent": {"Al": 28.35, "Ca": 3.94, "O": 60.63, "Si": 7.09}, "how_its_cells_were_made": "The learned potential PET-MAD-S 1.6 cooled 6 melts of about 99 atoms (starting temperature 3100 to 3500 K) at 68 to 76 K/ps, with its pressure corrected to DFT's, to 45% of their starting temperature, and then to 300 K in a few ps. VASP, in r²SCAN+rVV10 without spin, then relaxed each glass's atoms and volume at 0 K. Springs kept the hot anions from pairing. So fast a quench leaves more disorder than a real glass has, and the composition may really crystallise or unmix.", "cell": "Number 2 of 6. One cell's values scatter about the glass's.", "atoms_in_the_cell": {"Al": 28, "Ca": 4, "O": 60, "Si": 7}, "structure": {"method": "A learned potential's quench, last relaxed in r²SCAN+rVV10 by our DFT code.", "cubic_cell_side_angstrom": 10.579, "positions_angstrom": {"Al": [[0.32, 8.16, 3.24], [7.74, 0.23, 8.74], [6.3, 4.56, 0.17], [4.78, 5.82, 8.38], [5.91, 1.45, 0.53], [6.92, 7.11, 7.31], [0.87, 3.74, 9.24], [1.0, 2.13, 6.77], [9.18, 3.05, 4.61], [8.65, 5.98, 3.36], [3.8, 3.08, 9.71], [0.63, 9.63, 7.18], [9.04, 5.71, 9.15], [1.18, 9.35, 0.72], [8.47, 3.16, 9.98], [3.1, 1.43, 4.32], [6.7, 8.43, 2.26], [0.17, 0.57, 4.33], [9.31, 8.3, 8.39], [7.19, 3.97, 7.09], [10.33, 4.24, 1.8], [9.32, 7.35, 1.06], [2.58, 4.24, 3.42], [6.02, 8.97, 9.61], [10.37, 0.86, 9.5], [1.5, 6.77, 8.97], [5.85, 6.98, 4.71], [2.67, 6.88, 4.46]], "Ca": [[3.74, 8.34, 7.18], [8.26, 9.86, 5.15], [6.17, 3.62, 3.69], [2.22, 1.78, 1.34]], "O": [[3.73, 2.98, 3.77], [6.41, 8.62, 0.64], [1.53, 7.78, 5.65], [0.74, 0.38, 0.25], [6.92, 2.9, 0.23], [2.88, 9.6, 1.2], [9.68, 8.59, 6.43], [9.97, 5.94, 1.84], [5.96, 2.7, 7.22], [4.84, 0.27, 6.86], [7.03, 5.77, 4.15], [1.3, 3.76, 2.39], [10.54, 5.79, 6.45], [9.92, 6.96, 4.32], [10.07, 3.44, 0.18], [6.69, 9.7, 3.46], [1.87, 7.96, 10.29], [4.97, 4.49, 9.53], [2.37, 10.14, 7.54], [10.29, 9.54, 4.04], [6.13, 1.37, 2.29], [2.25, 3.61, 10.23], [6.71, 8.01, 5.84], [4.21, 0.18, 3.87], [1.6, 1.13, 3.53], [3.1, 6.37, 8.29], [6.12, 5.43, 7.16], [3.57, 5.66, 3.08], [6.29, 0.3, 9.78], [8.47, 3.99, 8.37], [9.99, 10.05, 8.51], [5.39, 7.44, 2.97], [9.36, 7.4, 9.94], [7.88, 5.21, 10.43], [6.27, 1.33, 4.88], [4.05, 7.05, 0.75], [7.5, 0.58, 7.02], [8.71, 1.41, 9.63], [0.3, 5.43, 9.18], [9.09, 4.13, 3.19], [0.64, 7.95, 8.02], [4.33, 2.13, 0.48], [8.52, 6.71, 7.78], [3.49, 1.87, 8.52], [7.6, 9.04, 8.61], [5.66, 7.39, 8.54], [8.13, 7.46, 2.37], [4.2, 7.04, 5.34], [7.84, 3.58, 5.53], [1.99, 5.13, 4.9], [10.45, 8.61, 1.57], [1.93, 7.62, 3.1], [5.61, 5.09, 1.67], [0.18, 3.27, 5.52], [0.36, 0.55, 6.15], [4.21, 9.08, 9.54], [0.48, 2.11, 8.49], [2.71, 1.67, 6.08], [1.62, 3.89, 7.36], [9.23, 1.4, 4.17]], "Si": [[0.98, 4.62, 6.08], [5.76, 0.45, 3.56], [6.14, 1.28, 6.53], [10.55, 7.31, 5.85], [3.38, 0.83, 7.36], [3.41, 8.45, 0.19], [4.62, 6.31, 2.05]]}}, "density": {"method": "The volume that VASP's r²SCAN+rVV10 gave after the learned potential's quench.", "known_error": "It was 4% from the measured density (root mean square) in 45 oxide glasses and dense films.", "g_per_cm3": 2.91}, "thermal_conductivity": {"method": "Calculated by the harmonic theory of Allen and Feldman, in r²SCAN+rVV10 without spin, by our plane-wave PAW DFT code. That relaxed the cell's atoms again at its volume, to 0.003 eV/Å, and found its force constants by perturbation theory, at 500 eV and Γ. They were interpolated to 4×4×4 wavevectors, with the long-ranged forces of the Born charges. A mode's diffusivity sums its couplings to the others by the heat flux, and we gave that sum's delta function a Gaussian's standard deviation of 1.5 meV, which is four spacings of the lower half of the modes. The modes have Bose–Einstein statistics, and the structure is frozen at every temperature. Anharmonicity, the long free paths of sound waves, any electrons' heat and a film's interfaces are left out.", "known_error": "It usually reads low, and it failed its check on films. For about 55 bulk oxide glasses at room temperature, it gave a median 0.8 of the measured value, and 0.65 to 1.1 for eight in ten. About a quarter of those were measured as diffusivities, which we multiplied by our own heat capacities. For 19 oxide and nitride films the median was 0.8 too, but that range was 0.5 to 1.6, and it predicted the changes between one laboratory's films no better than assuming none. In–Zn and In–Ga–Zn oxides read 0.45 to 0.75, and no oxide of Hf or Zr could be checked. Other temperatures are nearly unchecked, and the cold values can be much lower still, as Si₃N₄'s was at 100 K.", "cautions": ["Some of these results are doubtful; see the notes after them."], "at_300_k_w_per_m_k": 1.25, "along_x_y_and_z_at_300_k_w_per_m_k": [1.26, 1.28, 1.21], "by_temperature_w_per_m_k": {"100 K": 0.542, "150 K": 0.81, "200 K": 1.01, "250 K": 1.15, "300 K": 1.25, "400 K": 1.38, "500 K": 1.46, "600 K": 1.51}, "notes_on_the_results": {"cautions": ["In this cell, some interpolated modes away from Γ are imaginary, and are left out."]}}, "dielectric_response": {"method": "Perturbation theory in r²SCAN+rVV10 by our DFT code, on a shifted 2×2×2 mesh, with the ions' part from the harmonic modes at Γ. One soft mode can dominate that part in a cell.", "known_error": "These weren't themselves checked against measurements. In 356 oxide cells both constants were a median 2% above those of a method in VASP, whose static constant erred by about 25% against measured oxides. That one was 1.6 to 1.8 times too high for five of nine films with much La or Zr, and only 0.4 to 0.6 of the four highest measured constants, those of Nb₂O₅, SrTa₂O₆, LaLuO₃ and a bismuth borate.", "electronic_dielectric_constant": 2.67, "static_dielectric_constant": 8.6, "mean_born_charges_e": {"Al": 2.68, "Ca": 2.41, "O": -1.78, "Si": 3.17}}, "run_times": ["r²SCAN+rVV10 relaxation, perturbation theory with a field and Allen–Feldman sums in our DFT code (99 atoms): 298 s on 16 vCPUs (AMD EPYC)."]}